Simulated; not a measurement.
{"formula": "Fe2ZnC", "space_group": "R3m", "property": "orbital make-up of the electronic states", "method": {"name": "r²SCAN, with Löwdin's projections of the states", "program": "our DFT code", "known_error": "In our tests on 61 crystals, our DFT code and VASP agreed within 0.05 eV on a centre and 1 point on a share nine times in ten, but another choice of orbitals often changes a share by 10 to 60% of itself, and typically moves a centre by 0.1 eV, or by 0.3 for an early metal's d and 0.7 for a metal's p."}, "notes": ["Our DFT code projects the states on free atoms' orbitals, made orthogonal by Löwdin's method, and our own script averages over energy, so counts and shares are approximate.", "A shell's centre is the mean energy of the middle 80% of its filled states, over all its element's atoms, and its marks are the means around their 10% and 90% points. Its count includes its share of the bonds, so a formally empty shell has one too.", "In our tests against measurement (in arXiv:1505.05245 and arXiv:2007.11150), r²SCAN put the d states of Zn and Cd 1.6 to 3.2 eV too high.", "Energies are from the Fermi level, and states are counted down to −12 eV, or −17 for Zn 3d and C 2p. A shell may have gaps between its marks, so its centre is a mean and needn't be a level. Weight in a distant band can pull a mark far out, and the centre too.", "Densities of states are of both spins, and are converged to about 5%, except beside narrow peaks and in dips. Those at the Fermi level are averaged over about 0.1 eV, so beside a steep edge they take in its tail.", "The rest of the states lies in shells that aren't named, such as most elements' outer s, or in no orbital, as between the atoms. Most metals' empty p shells aren't projected on, so their neighbours' counts and shares take in part of that weight.", "The remaining notes are on the crystal's structure and ground state.", "r²SCAN puts the magnetic metals Cr, Fe and Co too low in energy beside many of their compounds, so one that has been made can seem unstable, most of all where that element is among its competing phases.", "r²SCAN can give a metal moments that are too large, or that the real one lacks, and can choose the wrong order."], "values": {"filled_shells": {"Fe 3d": {"electrons_per_atom": 6.7, "centre_eV": -2.82, "lower_mark_eV": -6.0, "upper_mark_eV": -0.8}, "Zn 3d": {"electrons_per_atom": 10.0, "centre_eV": -7.49, "lower_mark_eV": -8.0, "upper_mark_eV": -7.0}, "C 2p": {"electrons_per_atom": 3.4, "centre_eV": -6.01, "lower_mark_eV": -7.9, "upper_mark_eV": -3.4}}, "states_at_the_fermi_level_per_eV_per_atom": 0.31, "mean_states_per_eV_per_atom_in_ranges_from_the_fermi_level": {"−1.5 to 0 eV": 0.54, "−0.3 to 0 eV": 0.3, "0 to 0.3 eV": 0.36, "0 to 1.5 eV": 0.67}, "shares_at_the_fermi_level_percent": {"Fe 3d": 70, "C 2p": 6, "the rest": 23}, "states_at_the_fermi_level_per_eV_per_atom_of_its_element": {"Fe 3d": 0.44, "Zn 3d": 0.006, "C 2p": 0.081}}, "structure": {"cell": {"a": 2.78, "c": 18.79}, "sites": [["Fe", "3a", 0, 0, 0], ["Fe", "3a", 0, 0, 0.2223], ["Zn", "3a", 0, 0, 0.4443], ["C", "3a", 0, 0, 0.6113]], "relaxed_in": "r²SCAN", "starting_structure": "a calculated one from the Alexandria database"}, "ground_state": {"method": "r²SCAN", "program": "our DFT code", "energy_above_hull_meV_per_atom": 179, "magnetic_order": "ferromagnetic"}, "notes_on_the_results": {"notes": ["Within 1.5 eV of the Fermi level the density of states, per eV and atom and averaged over about 0.1 eV, is highest (1.22) at +0.80 eV. It stays above half of that from +0.58 to +1.43 eV. Within 1.5 eV of the Fermi level it is lowest (0.30) at −0.15 eV."]}, "run_times": {"this_property": ["Our DFT code, r²SCAN single point with density of states (4 atoms, 15×15×15 k-mesh, 27×27×27 k-mesh for the density of states, spin-polarised): 64 s on 16 vCPUs (AMD EPYC)."]}}